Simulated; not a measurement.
{"formula": "CaMn(SO4)2", "space_group": "C2/m", "property": "infrared spectrum", "method": {"name": "r²SCAN+U (U = 1.7 eV on Mn), from the harmonic vibrations at Γ and the Born charges, with those charges from Berry phases, and with the electronic permittivity in HSE06", "program": "dft", "known_error": "In our tests of r²SCAN on 200 measured infrared and Raman lines of 41 crystals, half of the frequencies were within 1.6% and nine in ten within 7%, soft ones worst, but no intensity was compared with a measurement; none of those tests was on a magnet."}, "notes": ["In our tests HSE06's electronic permittivity was 5% below the measured one in MnO, and 7 to 25% below PBEsol+U's in four oxides.", "By symmetry, the optical modes are 9Ag + 6Bg, seen in Raman spectra alone; and 7Au + 11Bu, seen in infrared spectra alone.", "Only a few kinds of bond are examined in naming a mode's motion, so it may also stretch others.", "The magnetic order has less symmetry than the atoms, and the modes are averaged over its domains, so any splitting that it causes is left out.", "The lines are at their harmonic, transverse frequencies, and a negative one is imaginary. Stability away from Γ wasn't calculated. Intensities are areas, averaged over directions and for a mole of the formula as it's written. A relative one has the largest as 100, and is null where symmetry forbids the line. Brackets give the direction of the field that is absorbed. Only the main shares of the kinetic energy are given.", "The remaining notes are on the crystal's structure and ground state.", "In our tests on oxides of divalent Mn or Ni, the gap in r²SCAN with a U was mostly too narrow, by up to 1.8 eV.", "r²SCAN+U can choose the wrong magnetic order, or give one to a crystal that really has none."], "caution": "Some of these results are doubtful; see the notes after them.", "values": {"infrared_active_lines": 18, "strongest_line_cm-1": null, "as_calculated_for_the_unstable_structure": {"strongest_line_cm-1": 1034, "its_intensity_km_per_mol": 2203, "total_intensity_km_per_mol": 7751, "highest_polar_longitudinal_frequency_cm-1": 1261, "lines": [{"frequency_cm-1": -37, "symmetry": "Au (∥ b)", "relative_intensity": 3, "raman_active": false, "kinetic_energy": "O 73%, Ca 25%", "motion": "turns SO₄ groups"}, {"frequency_cm-1": 99, "symmetry": "Au (∥ b)", "relative_intensity": 0, "raman_active": false, "kinetic_energy": "O 45%, Mn 41%"}, {"frequency_cm-1": 121, "symmetry": "Ag", "relative_intensity": null, "raman_active": true, "kinetic_energy": "O 77%, S 23%", "motion": "shifts SO₄ groups"}, {"frequency_cm-1": 126, "symmetry": "Bu (⊥ b)", "relative_intensity": 2, "raman_active": false, "kinetic_energy": "O 59%, Mn 22%, Ca 17%"}, {"frequency_cm-1": 130, "symmetry": "Bg", "relative_intensity": null, "raman_active": true, "kinetic_energy": "O 100%", "motion": "turns SO₄ groups"}, {"frequency_cm-1": 155, "symmetry": "Ag", "relative_intensity": null, "raman_active": true, "kinetic_energy": "O 69%, S 31%", "motion": "shifts SO₄ groups"}, {"frequency_cm-1": 172, "symmetry": "Bg", "relative_intensity": null, "raman_active": true, "kinetic_energy": "O 72%, S 28%", "motion": "shifts SO₄ groups"}, {"frequency_cm-1": 172, "symmetry": "Bu (⊥ b)", "relative_intensity": 4, "raman_active": false, "kinetic_energy": "Ca 42%, Mn 42%"}, {"frequency_cm-1": 185, "symmetry": "Au (∥ b)", "relative_intensity": 7, "raman_active": false, "kinetic_energy": "O 62%, Mn 36%", "motion": "stretches Mn–O"}, {"frequency_cm-1": 209, "symmetry": "Au (∥ b)", "relative_intensity": 16, "raman_active": false, "kinetic_energy": "O 49%, Ca 46%"}, {"frequency_cm-1": 221, "symmetry": "Bu (⊥ b)", "relative_intensity": 17, "raman_active": false, "kinetic_energy": "Ca 37%, Mn 35%, O 24%"}, {"frequency_cm-1": 230, "symmetry": "Bg", "relative_intensity": null, "raman_active": true, "kinetic_energy": "O 98%", "motion": "turns SO₄ groups"}, {"frequency_cm-1": 274, "symmetry": "Ag", "relative_intensity": null, "raman_active": true, "kinetic_energy": "O 85%, S 15%", "motion": "turns SO₄ groups"}, {"frequency_cm-1": 289, "symmetry": "Bu (⊥ b)", "relative_intensity": 14, "raman_active": false, "kinetic_energy": "Ca 48%, O 42%"}, {"frequency_cm-1": 291, "symmetry": "Bu (⊥ b)", "relative_intensity": 4, "raman_active": false, "kinetic_energy": "Mn 53%, Ca 27%, O 16%", "motion": "stretches Mn–O"}, {"frequency_cm-1": 435, "symmetry": "Ag", "relative_intensity": null, "raman_active": true, "kinetic_energy": "O 100%", "motion": "bends SO₄ groups"}, {"frequency_cm-1": 447, "symmetry": "Bu (⊥ b)", "relative_intensity": 3, "raman_active": false, "kinetic_energy": "O 98%", "motion": "bends SO₄ groups"}, {"frequency_cm-1": 472, "symmetry": "Au (∥ b)", "relative_intensity": 0, "raman_active": false, "kinetic_energy": "O 100%", "motion": "bends SO₄ groups"}, {"frequency_cm-1": 479, "symmetry": "Bg", "relative_intensity": null, "raman_active": true, "kinetic_energy": "O 100%", "motion": "bends SO₄ groups"}, {"frequency_cm-1": 589, "symmetry": "Bu (⊥ b)", "relative_intensity": 6, "raman_active": false, "kinetic_energy": "O 73%, S 26%", "motion": "bends SO₄ groups"}, {"frequency_cm-1": 593, "symmetry": "Ag", "relative_intensity": null, "raman_active": true, "kinetic_energy": "O 75%, S 25%", "motion": "bends SO₄ groups"}, {"frequency_cm-1": 596, "symmetry": "Au (∥ b)", "relative_intensity": 4, "raman_active": false, "kinetic_energy": "O 71%, S 27%", "motion": "bends SO₄ groups"}, {"frequency_cm-1": 596, "symmetry": "Bg", "relative_intensity": null, "raman_active": true, "kinetic_energy": "O 74%, S 26%", "motion": "bends SO₄ groups"}, {"frequency_cm-1": 649, "symmetry": "Bu (⊥ b)", "relative_intensity": 11, "raman_active": false, "kinetic_energy": "O 75%, S 23%", "motion": "bends SO₄ groups"}, {"frequency_cm-1": 668, "symmetry": "Ag", "relative_intensity": null, "raman_active": true, "kinetic_energy": "O 83%, S 17%", "motion": "bends SO₄ groups"}, {"frequency_cm-1": 991, "symmetry": "Bu (⊥ b)", "relative_intensity": 9, "raman_active": false, "kinetic_energy": "O 93%", "motion": "stretches S–O"}, {"frequency_cm-1": 995, "symmetry": "Ag", "relative_intensity": null, "raman_active": true, "kinetic_energy": "O 94%", "motion": "stretches S–O"}, {"frequency_cm-1": 1026, "symmetry": "Bg", "relative_intensity": null, "raman_active": true, "kinetic_energy": "O 56%, S 44%", "motion": "stretches S–O antisymmetrically"}, {"frequency_cm-1": 1034, "symmetry": "Au (∥ b)", "relative_intensity": 100, "raman_active": false, "kinetic_energy": "O 55%, S 45%", "motion": "stretches S–O antisymmetrically"}, {"frequency_cm-1": 1110, "symmetry": "Bu (⊥ b)", "relative_intensity": 77, "raman_active": false, "kinetic_energy": "O 62%, S 38%", "motion": "stretches S–O antisymmetrically"}, {"frequency_cm-1": 1114, "symmetry": "Ag", "relative_intensity": null, "raman_active": true, "kinetic_energy": "O 63%, S 37%", "motion": "stretches S–O antisymmetrically"}, {"frequency_cm-1": 1169, "symmetry": "Bu (⊥ b)", "relative_intensity": 74, "raman_active": false, "kinetic_energy": "O 58%, S 42%", "motion": "stretches S–O antisymmetrically"}, {"frequency_cm-1": 1242, "symmetry": "Ag", "relative_intensity": null, "raman_active": true, "kinetic_energy": "O 56%, S 44%", "motion": "stretches S–O antisymmetrically"}]}}, "structure": {"cell": {"a": 8.132, "b": 5.306, "c": 7.2, "beta": 91.75}, "sites": [["Ca", "2a", 0, 0, 0], ["Mn", "2c", 0, 0, 0.5], ["S", "4i", 0.362, 0, 0.7372], ["O", "4i", 0.2527, 0, 0.5727], ["O", "4i", 0.2753, 0, 0.9131], ["O", "8j", 0.0311, 0.2706, 0.2666]], "relaxed_in": "r²SCAN+U (U = 1.7 eV on Mn)", "starting_structure": "a calculated one, made by putting other elements into a structure from the Materials Project or the Crystallography Open Database and relaxing it with the learned potential PET-OMat"}, "ground_state": {"method": "r²SCAN+U", "program": "dft", "energy_above_hull_meV_per_atom": 18, "magnetic_order": "antiferromagnetic"}, "notes_on_the_results": {"notes": ["No line or strength counts as a value, since the structure is unstable.", "The Born charges, as means over directions and each element's atoms, are 2.55 for Ca, 2.53 for Mn, 3.72 for S and −1.57 for O. A line's dipole needn't follow from the mean Born charges, since their principal values run from −2.72 to −0.91 for O.", "An imaginary frequency means that in r²SCAN+U the crystal would distort along that vibration. Moving the atoms along the vibration at 37i cm⁻¹ would lower the space group to C2."]}, "run_times": {"this_property": ["r²SCAN+U finite-difference Γ-point phonons with their ground state (24 atoms, 45 k-points, spin-polarised): 3.5 min on one H100 GPU.", "r²SCAN+U single point with Berry-phase polarisation, 15 runs (24 atoms, 45 k-points, spin-polarised): 37 s to 2.9 min each on 16 vCPUs, summing to 19 min.", "r²SCAN+U single point with Berry-phase polarisation, 22 runs (24 atoms, 45 k-points, spin-polarised): 2.3 to 11 min each on 4 vCPUs, summing to 1.9 h.", "HSE06 single point (24 atoms, 12 k-points, spin-polarised): 50 s on 16 vCPUs (AMD EPYC).", "HSE06 DFPT permittivity and Born charges with their ground state (24 atoms, 12 k-points, spin-polarised): 9.2 min on 32 vCPUs (AMD EPYC).", "Together these used 18 vCPU-hours and 3.5 min of an H100."]}}